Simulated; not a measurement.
{"formula": "V(PO4)Cl", "space_group": "C2/c", "property": "refractive index and optical absorption", "method": {"name": "r²SCAN+U by independent particles, moved to HSE06's gap, without excitons, local fields, phonons or spin–orbit coupling", "program": "dft", "known_error": "We have no test on magnets, and in our tests on 54 other crystals with direct gaps over 1.2 eV, it missed the refractive index measured below the gap by 3% on average."}, "notes": ["The onsets share the error of HSE06's gap. In our tests on seven magnetic oxides of Ti or V, HSE06's gap was 0.9 to 2.2 eV wider than the measured one.", "The remaining notes are on the crystal's structure and ground state.", "r²SCAN+U can choose the wrong magnetic order, or give one to a crystal that really has none.", "A U can give moments to a compound with one d electron that really has none, as it does the metal SrVO₃, and VO₂, whose ions really pair."], "caution": "Some of these results are doubtful; see the notes after them.", "values": {"refractive_index_at_long_wavelengths": 2.06, "electronic_permittivity": 4.24, "refractive_index_at_589_nm": 2.18, "refractive_index_at_589_nm_by_polarisation": {"at 25° from a": 1.99, "along b": 2.23, "at 47° from c": 2.29}, "birefringence_at_long_wavelengths": 0.244, "birefringence_at_589_nm": 0.294, "abbe_number": null, "onset_of_direct_absorption_at_1_per_μm_eV": 2.74, "onset_above_band_gap_eV": 0.08, "onset_of_direct_absorption_at_10_per_μm_eV": 3.15, "direct_absorption_at_589_nm_per_μm": 0, "efficiency_of_an_ideal_solar_cell_0.5_μm_thick_by_direct_absorption_percent": 7.1}, "structure": {"cell": {"a": 7.331, "b": 7.47, "c": 7.607, "beta": 112.71}, "sites": [["V", "4c", 0.25, 0.25, 0], ["P", "4e", 0, 0.0864, 0.25], ["O", "8f", 0.0614, 0.2008, 0.1183], ["O", "8f", 0.1719, 0.0412, 0.8672], ["Cl", "4e", 0, 0.5924, 0.25]], "relaxed_in": "r²SCAN+U (U = 1 eV on V)", "starting_structure": "a calculated one, made by putting other elements into a structure from the Materials Project or the Crystallography Open Database and relaxing it with the learned potential PET-OMat"}, "ground_state": {"method": "r²SCAN+U", "program": "dft", "energy_above_hull_meV_per_atom": 33, "magnetic_order": "antiferromagnetic"}, "notes_on_the_results": {"notes": ["Every transition is moved up by 1.41 eV, which makes the least direct gap 2.70 eV, as in HSE06. The band gap in HSE06 is 2.66 eV, and without phonons nothing is absorbed between the two.", "The transition across r²SCAN+U's least direct gap is forbidden or nearly so: its Kane energy 2|p|²/m is under 0.01 eV. The first transition at that point whose mean Kane energy is 1 eV or more lies 3.03 eV higher.", "Some polarisation reaches 1 per μm at 2.72 eV, and at 3.50 eV all of them do, a spread of 0.79 eV. The first polarisation lies nearly perpendicular to the ab plane and the last at 10° from a, 77° apart. In between, the strongest absorption falls back to 0.53 per μm, at 3.39 eV.", "Up to 10 eV, the mean ε₂, smoothed by 0.1 eV, has peaks of 0.87 at 3.1 eV, 5.3 at 4.7 eV and 4.4 at 6.1 eV.", "The mean index rises by 0.1202 from 656 to 486 nm, for an Abbe number of 9.8, which doesn't count, since the crystal absorbs at or near those wavelengths.", "Sunlight (AM1.5G) offers 4.4 mA/cm² above the band gap of 2.66 eV, of which a film 500 nm thick on a mirror, with no reflection at its front, absorbs 3.3. With only the radiative loss of a perfect absorber with that gap, a film's efficiency would be 7.1%. That is as uncertain as the absorption near the edge.", "The shift exceeds the gap that it corrects, so the strength of the absorption near the edge is uncertain. Where that absorption is strong, the index is uncertain too, even at long wavelengths. In a magnet one shift for all transitions is crude, and those within an ion's own shell, which colour many such crystals, are missing."]}, "run_times": {"this_property": ["HSE06 single point with band energies (28 atoms, 3×3×3 k-mesh, bands at 10 k-points, spin-polarised): 82 s on 16 vCPUs (Intel Xeon 6975P-C).", "r²SCAN+U single point with independent-particle optics (28 atoms, 120 k-points, 60-point k-mesh for the optics, 201 bands, k·p interpolation between the k-points, spin-polarised): 2.5 min on 16 vCPUs (Intel Xeon).", "r²SCAN+U single point with independent-particle optics (28 atoms, 120 k-points, 1 k-point for the optics, 56 empty bands, spin-polarised): 56 s on 16 vCPUs (Intel Xeon).", "Together these used 77 vCPU-minutes."]}}